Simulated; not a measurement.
{"formula": "LaCoAl", "space_group": "C2/m", "property": "electric field gradients and quadrupole couplings", "method": {"name": "r²SCAN", "program": "dft", "known_error": "In our tests on 74 crystals, 83 quadrupole couplings of various elements lay typically 10% from the measured ones, and within 25% four times in five, though small ones can be far off."}, "notes": ["The gradients are for atoms at rest. Vzz is the tensor's principal value of largest size. A coupling is the size of eQVzz/h, for the isotope's tabulated quadrupole moment Q (Stone, IAEA, INDC(NDS)-0833, 2021).", "The remaining notes are on the crystal's structure and ground state.", "r²SCAN puts the magnetic metals Cr, Fe and Co too low in energy beside many of their compounds, so one that has been made can seem unstable, most of all where that element is among its competing phases."], "caution": "Some of these results are doubtful; see the notes after them.", "values": {"sites": {"La": {"Vzz_1e21_V_per_m2": 15.9, "asymmetry": 0.26, "isotope": "139La", "quadrupole_coupling_size_MHz": 79.4, "highest_NQR_line_MHz": 16.9}, "Co": {"Vzz_1e21_V_per_m2": 10.2, "asymmetry": 0.29, "isotope": "59Co", "quadrupole_coupling_size_MHz": 104, "highest_NQR_line_MHz": 22.1}, "Al": {"Vzz_1e21_V_per_m2": 2.81, "asymmetry": 0.92, "Vzz_axis": "along c", "isotope": "27Al", "quadrupole_coupling_size_MHz": 9.95, "highest_NQR_line_MHz": 2.67}}}, "structure": {"cell": {"a": 11.428, "b": 4.489, "c": 4.924, "beta": 106.82}, "sites": [["La", "4i", 0.1284, 0, 0.3329], ["Co", "4i", 0.1903, 0, 0.8724], ["Al", "4i", 0.4045, 0, 0.1648]], "relaxed_in": "r²SCAN", "starting_structure": "a calculated one from the Alexandria database"}, "ground_state": {"method": "r²SCAN", "program": "dft", "energy_above_hull_meV_per_atom": 52, "magnetic_order": "none"}, "notes_on_the_results": {"notes": ["By Löwdin's projections, Al's p orbital along the axis of Vzz holds 0.69 electrons, and the two across it 0.81 each on average. These counts move charge from anions to cations, so they compare only between sites with like neighbours, and to about 0.03 electron. In our tests an imbalance of under 0.2 electron followed the gradient poorly.", "At La and Co, a coarser mesh of k-points may change the gradient by up to a quarter, or by 0.04 × 10²¹ V/m² where it is small.", "Where the asymmetry is near 1, Vzz's sign and axis say little."]}, "run_times": {"this_property": ["r²SCAN single point with electric field gradients, 2 runs (6 atoms): 15 s (1,625 k-points) and 33 s (3,360 k-points) on 16 vCPUs (AMD EPYC).", "r²SCAN single point (6 atoms, 800 k-points): 36 s on 4 vCPUs (AMD EPYC).", "Together these used 15 vCPU-minutes."]}}